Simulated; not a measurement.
{"formula": "LiTlPdF6", "space_group": "P4_2nm", "property": "band gap", "method": {"name": "HSE06, without phonons or spin–orbit coupling", "program": "dft", "known_error": "In our one test on a magnet of a 4d or 5d metal HSE06's gap was about 2 eV wider than the measured one, and in 44 magnetic insulators of 3d metals it missed by 0.7 eV on average."}, "notes": ["Whether the gap is direct is judged in the zone of the magnetic cell, which is twice as large as the crystal's primitive cell and folds its bands.", "Excitations within a partly filled d shell can absorb light far below this gap.", "Spin–orbit coupling, which is left out, may change this gap.", "The remaining notes are on the crystal's structure and ground state.", "r²SCAN can choose the wrong magnetic order, or give one to a crystal that really has none."], "values": {"band_gap_eV": 3.31, "gap_type": "direct", "least_direct_gap_eV": 3.31, "band_gap_with_spin_orbit_eV": null}, "structure": {"cell": {"a": 4.923, "c": 9.941}, "sites": [["Li", "2a", 0, 0, 0], ["Tl", "2a", 0, 0, 0.3331], ["Pd", "2a", 0, 0, 0.6668], ["F", "4c", 0.1884, 0.1884, 0.8412], ["F", "4c", 0.1905, 0.1905, 0.1595], ["F", "4c", 0.2037, 0.2037, 0.5002]], "relaxed_in": "r²SCAN", "starting_structure": "a calculated one from the Alexandria database"}, "ground_state": {"method": "r²SCAN", "program": "dft", "energy_above_hull_meV_per_atom": 35, "band_gap_eV": 1.86, "band_gap_with_spin_orbit_eV": 1.81, "magnetic_order": "antiferromagnetic"}, "notes_on_the_results": {"notes": ["HSE06 with spin–orbit coupling isn't set up here for magnets. The change that the coupling makes in r²SCAN would leave a gap of 3.26 eV, but what it does to this partly filled shell there needn't hold in HSE06."]}, "run_times": {"this_property": ["HSE06 single point with band energies (36 atoms, 45 k-points, bands at 8 k-points, spin-polarised): 3.6 min on 32 vCPUs (Intel Xeon)."]}}